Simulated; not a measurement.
{"material": "amorphous SiO₂/largely crystalline HfO₂ with an oxide layer of 75% V and 25% Y", "family": "dipole layers between amorphous silica and largely crystalline hafnia", "design": {"dopant": "V", "codopant": "Y", "share": 25}, "added_cations_1e14_per_cm2": {"V": 5.44, "Y": 1.81}, "method": "Learned potentials made this structure. NEP89 quenched the two films, and PET-MAD relaxed them, and then, with every mass set to 25 u, melted the middle of the stack at 5000 K, held it at 3200 K for 4.5 ps, cooled it to 1400 K in 9 ps and then to 100 K, and relaxed it. r²SCAN at 500 eV (PAW, Γ point, dipole correction) then relaxed it for up to 12 steps, towards 0.12 eV/Å. Atoms tagged 0 stayed where the potentials put them, and those tagged 2 moved as one body. The undoped stacks' and crystalline oxides' values were calculated beforehand in the DFT code, with the same PAW files. A threshold shift is the vacuum step of a blank, which is the same stack with a layer of HfO₂, less this stack's.", "check_against_measurements": "This method missed its check: for six elements, differences between mean shifts were 0.32 V off, where 0.25 was allowed and predicting no change gives 0.44. That supports a large change's direction, and not its size. The other quantities are unchecked. No measured shift was compared for V. Measured with Y alone, in other stacks: −0.14 V for 0.1 nm of its oxide, and −0.22 V for 0.7 nm (Zheng et al., IEEE Transactions on Electron Devices, 2022).", "limits": "There is no silicon channel, gate metal or fixed charge, and the layer was put at the interface by hand. The potentials have no explicit long-range electrostatics. PET-MAD's energies favour large dipoles more than r²SCAN's do, so it probably exaggerates differences between layers. The slab's free faces can set its gap. The melt's height is fixed by an assumed volume for each oxide, which the added thickness mostly repeats.", "note": "This is one small glass. Its step scatters from glass to glass by 0.6 to 1.2 V, depending on the layer, so only the mean of many is a prediction. A state's shares are as the DFT code divides it among the atoms, and another division would give other shares.", "zero_of_the_shifts": "The blank only adds HfO₂ to HfO₂, which should shift nothing, yet its vacuum step lies 0.26 ± 0.05 V from that of the stack with no layer, for an unknown cause. So the zero of these shifts is unsure by about that much, and those from the blank were mostly more negative than the measured ones.", "threshold_shift_of_all_cells_V": {"mean": -0.318, "standard_error": 0.074, "cells": 126, "mean_from_the_stack_with_no_layer": -0.05}, "r2SCAN": {"vacuum_step_hafnia_less_silica_eV": -2.061, "slab_gap_eV": 1.549, "highest_filled_state_shares": {"O": 0.95, "Si": 0.05, "Hf": 0.0, "V": 0.0, "Y": 0.0}, "lowest_empty_state_shares": {"O": 0.23, "Si": 0.0, "Hf": 0.03, "V": 0.74, "Y": 0.0}, "threshold_shift_V": 0.639, "largest_force_left_eV_per_angstrom": 0.117, "dopants": {"V": {"effective_coordination_number": 3.82, "oxygen_bond_angstrom": 1.724, "share_of_its_oxygens_on_Si": 0.16, "share_of_its_oxygens_on_Hf": 0.6}, "Y": {"effective_coordination_number": 6.84, "oxygen_bond_angstrom": 2.289, "share_of_its_oxygens_on_Si": 0.0, "share_of_its_oxygens_on_Hf": 0.8}}, "Si_O_Si_bridges": 44, "oxygens_on_one_Si": 8, "O_O_bonds": 0}, "structure_from_the_learned_potentials": {"cell_angstrom": [10.5, 10.5, 30.0], "elements": "O O Si O O O O O O Si Si O Si Si Si O O O Si O O O Si O O O Si Si O O Si O O O Si O Si O O Si O O O O O Si O Si O Si Si O O Si Si Si O O O O O Si O O O O Si Si O O O O Hf Hf O Hf O O Hf O Hf O O Hf Hf O Hf O Hf O O O O O O Hf O O O O O Hf O Hf O O Hf Hf O O Hf O O O O O O O O O Hf O O O O Hf O O Hf Hf Hf O O Hf O Hf Hf O O O O O Hf O O V O O O O V O V O O Y O V O O O O O V O Y V O O O", "tags": "10000100011111010100010000011110100100011101110110011100100100010010101011121212111122212122221111112211112121212221212212112212111122222222112211111111111111111111111111", "positions_angstrom": [[5.563, 4.256, 10.216], [2.27, 1.735, 8.459], [4.449, 5.534, 6.262], [8.019, 7.15, 5.269], [8.524, 3.012, 6.493], [9.911, 5.481, 10.406], [5.318, 6.712, 5.521], [0.569, 9.319, 8.709], [6.514, 10.289, 7.759], [3.103, 0.844, 9.539], [2.316, 7.945, 11.736], [5.882, 8.352, 9.798], [9.383, 1.945, 12.716], [10.359, 9.469, 12.935], [6.81, 8.898, 8.577], [5.142, 1.545, 12.444], [5.598, 1.404, 5.896], [8.324, 9.075, 9.199], [6.651, 0.181, 6.161], [6.735, 7.722, 7.467], [9.37, 0.597, 7.913], [2.781, 10.024, 17.673], [8.494, 4.187, 7.606], [1.124, 5.967, 8.384], [9.398, 8.479, 6.96], [2.342, 7.92, 7.238], [1.857, 1.486, 6.871], [10.114, 3.833, 10.178], [4.563, 1.464, 9.943], [2.872, 7.42, 13.122], [6.258, 2.44, 13.229], [7.057, 4.287, 8.306], [3.739, 3.616, 11.746], [2.818, 5.676, 6.168], [5.484, 4.293, 8.651], [7.068, 5.88, 16.963], [4.62, 2.615, 6.394], [8.17, 0.663, 5.724], [8.886, 5.684, 7.19], [5.173, 7.875, 11.194], [9.001, 8.571, 12.816], [4.966, 6.264, 11.566], [1.88, 10.378, 6.639], [3.692, 8.546, 11.103], [9.641, 2.866, 11.378], [1.003, 5.661, 9.958], [4.791, 5.529, 7.857], [3.097, 7.175, 14.667], [6.11, 8.461, 12.391], [1.972, 9.331, 7.873], [1.638, 6.504, 6.918], [6.055, 4.021, 12.801], [9.948, 0.458, 12.427], [5.041, 4.641, 11.677], [9.27, 1.555, 6.589], [6.573, 7.714, 5.847], [1.857, 6.705, 10.802], [0.367, 1.914, 6.312], [4.869, 4.063, 5.662], [3.938, 1.795, 17.14], [4.868, 2.918, 7.996], [9.285, 6.987, 6.308], [3.149, 9.836, 8.865], [1.201, 5.598, 18.942], [9.59, 3.572, 8.634], [6.321, 9.27, 5.374], [3.994, 2.013, 11.402], [9.541, 9.507, 8.216], [2.582, 1.166, 11.115], [3.066, 2.214, 6.074], [1.263, 4.036, 10.14], [0.346, 6.641, 5.916], [4.972, 4.436, 20.52], [8.374, 4.59, 20.568], [3.125, 5.272, 21.041], [3.113, 0.763, 23.194], [0.326, 9.388, 14.487], [8.363, 9.854, 22.715], [5.084, 9.604, 20.716], [6.611, 7.449, 24.728], [10.098, 1.979, 19.242], [6.813, 3.365, 20.404], [10.289, 5.889, 21.032], [8.368, 9.963, 20.614], [10.112, 6.01, 23.205], [3.109, 4.636, 24.679], [8.366, 3.346, 24.301], [4.565, 6.599, 14.97], [4.864, 8.597, 24.299], [8.515, 6.189, 19.281], [1.364, 7.126, 22.913], [4.861, 1.881, 22.908], [4.863, 7.128, 22.91], [3.11, 9.886, 24.662], [7.184, 8.784, 15.115], [10.318, 7.068, 19.162], [8.419, 0.844, 19.17], [4.163, 4.095, 15.785], [6.856, 8.636, 20.596], [1.815, 6.264, 15.05], [10.111, 7.448, 24.728], [3.113, 6.009, 23.205], [2.883, 0.23, 20.923], [1.325, 4.454, 20.583], [9.886, 6.046, 17.147], [5.148, 5.367, 18.777], [6.612, 6.013, 23.202], [3.064, 1.283, 18.941], [10.116, 2.196, 24.722], [9.95, 8.723, 20.286], [8.363, 8.6, 24.3], [4.308, 2.687, 19.782], [8.368, 4.605, 22.722], [1.367, 1.88, 22.903], [1.358, 9.852, 22.715], [6.594, 0.587, 21.106], [6.615, 9.892, 24.671], [4.388, 7.964, 19.84], [4.868, 9.853, 22.716], [10.117, 4.638, 24.679], [3.266, 8.165, 18.203], [3.113, 2.193, 24.728], [6.59, 5.788, 21.091], [8.824, 3.693, 18.56], [4.858, 4.602, 22.722], [4.862, 3.345, 24.303], [1.022, 0.31, 19.155], [6.613, 4.639, 24.673], [1.357, 5.615, 16.804], [1.412, 9.552, 16.14], [5.057, 5.684, 16.673], [1.595, 2.78, 19.356], [8.361, 7.129, 22.911], [10.115, 0.761, 23.195], [6.613, 2.199, 24.724], [1.363, 8.596, 24.3], [6.613, 0.763, 23.196], [3.115, 7.446, 24.731], [10.112, 9.89, 24.67], [8.364, 1.88, 22.908], [1.847, 8.425, 19.964], [6.171, 3.289, 17.255], [1.365, 3.345, 24.301], [1.363, 4.601, 22.72], [2.961, 8.582, 15.506], [7.45, 8.06, 13.498], [7.512, 6.502, 13.662], [5.284, 8.02, 17.336], [1.057, 8.936, 11.952], [4.83, 0.19, 19.139], [0.384, 2.28, 15.732], [5.89, 2.137, 14.777], [5.017, 2.697, 16.197], [6.429, 0.186, 16.998], [10.065, 1.717, 17.098], [6.52, 7.065, 19.148], [9.999, 3.312, 20.771], [1.198, 9.858, 20.597], [10.117, 2.421, 14.106], [7.845, 8.644, 17.93], [1.052, 7.97, 17.505], [8.737, 4.021, 15.885], [1.186, 3.692, 16.282], [6.693, 9.091, 16.787], [10.16, 0.59, 21.112], [6.387, 1.76, 18.978], [8.523, 4.884, 17.19], [3.204, 6.32, 17.359], [7.77, 1.958, 12.935], [1.555, 1.069, 15.603]]}, "structure_after_r2SCAN": {"cell_angstrom": [10.5, 10.5, 30.0], "elements": "O O Si O O O O O O Si Si O Si Si Si O O O Si O O O Si O O O Si Si O O Si O O O Si O Si O O Si O O O O O Si O Si O Si Si O O Si Si Si O O O O O Si O O O O Si Si O O O O Hf Hf O Hf O O Hf O Hf O O Hf Hf O Hf O Hf O O O O O O Hf O O O O O Hf O Hf O O Hf Hf O O Hf O O O O O O O O O Hf O O O O Hf O O Hf Hf Hf O O Hf O Hf Hf O O O O O Hf O O V O O O O V O V O O Y O V O O O O O V O Y V O O O", "tags": "10000100011111010100010000011110100100011101110110011100100100010010101011121212111122212122221111112211112121212221212212112212111122222222112211111111111111111111111111", "positions_angstrom": [[5.553, 4.319, 10.221], [2.27, 1.735, 8.459], [4.449, 5.534, 6.262], [8.019, 7.15, 5.269], [8.524, 3.012, 6.493], [9.77, 5.573, 10.322], [5.318, 6.712, 5.521], [0.569, 9.319, 8.709], [6.514, 10.289, 7.759], [3.076, 0.838, 9.544], [2.138, 8.11, 11.717], [5.806, 8.404, 9.776], [9.166, 2.095, 12.712], [10.164, 9.625, 12.934], [6.81, 8.898, 8.577], [4.937, 1.676, 12.523], [5.598, 1.404, 5.896], [8.322, 9.064, 9.203], [6.651, 0.181, 6.161], [6.735, 7.722, 7.467], [9.37, 0.597, 7.913], [2.554, 10.273, 17.677], [8.494, 4.187, 7.606], [1.124, 5.967, 8.384], [9.398, 8.479, 6.96], [2.342, 7.92, 7.238], [1.857, 1.486, 6.871], [10.013, 3.923, 10.185], [4.516, 1.489, 9.981], [2.678, 7.583, 13.106], [6.056, 2.598, 13.259], [7.057, 4.287, 8.306], [3.6, 3.706, 11.622], [2.818, 5.676, 6.168], [5.484, 4.293, 8.651], [6.831, 6.133, 16.993], [4.62, 2.615, 6.394], [8.17, 0.663, 5.724], [8.886, 5.684, 7.19], [5.022, 7.967, 11.143], [8.821, 8.693, 12.84], [4.775, 6.359, 11.492], [1.88, 10.378, 6.639], [3.545, 8.663, 11.092], [9.461, 2.996, 11.382], [0.88, 5.764, 9.958], [4.791, 5.529, 7.857], [2.863, 7.419, 14.664], [5.942, 8.551, 12.363], [1.972, 9.331, 7.873], [1.638, 6.504, 6.918], [5.834, 4.168, 12.83], [9.723, 0.607, 12.44], [4.894, 4.741, 11.617], [9.27, 1.555, 6.589], [6.573, 7.714, 5.847], [1.652, 6.876, 10.795], [0.367, 1.914, 6.312], [4.869, 4.063, 5.662], [3.699, 2.058, 17.114], [4.868, 2.918, 7.996], [9.285, 6.987, 6.308], [3.149, 9.836, 8.865], [0.963, 5.86, 18.938], [9.59, 3.572, 8.634], [6.321, 9.27, 5.374], [3.863, 2.089, 11.385], [9.541, 9.507, 8.216], [2.487, 1.2, 11.087], [3.066, 2.214, 6.074], [1.154, 4.154, 10.25], [0.346, 6.641, 5.916], [4.729, 4.703, 20.512], [8.131, 4.851, 20.573], [2.882, 5.528, 21.049], [2.873, 1.026, 23.197], [0.108, 9.594, 14.493], [8.123, 10.118, 22.719], [4.849, 9.882, 20.714], [6.372, 7.713, 24.732], [9.867, 2.258, 19.235], [6.573, 3.632, 20.411], [10.058, 6.16, 21.038], [8.137, 10.229, 20.618], [9.873, 6.274, 23.209], [2.869, 4.9, 24.682], [8.126, 3.609, 24.305], [4.331, 6.858, 14.991], [4.624, 8.861, 24.303], [8.282, 6.441, 19.283], [1.124, 7.39, 22.916], [4.622, 2.144, 22.912], [4.623, 7.392, 22.914], [2.871, 10.15, 24.665], [6.944, 9.018, 15.084], [10.077, 7.326, 19.153], [8.202, 1.102, 19.177], [3.983, 4.346, 15.759], [6.618, 8.916, 20.572], [1.575, 6.521, 15.063], [9.871, 7.712, 24.731], [2.873, 6.273, 23.209], [2.631, 0.519, 20.923], [1.082, 4.724, 20.581], [9.65, 6.284, 17.141], [4.9, 5.647, 18.789], [6.372, 6.276, 23.206], [2.833, 1.554, 18.914], [9.877, 2.459, 24.725], [9.725, 9.001, 20.267], [8.123, 8.864, 24.304], [4.072, 2.969, 19.742], [8.128, 4.868, 22.726], [1.127, 2.144, 22.907], [1.118, 10.116, 22.718], [6.364, 0.854, 21.105], [6.375, 10.156, 24.675], [4.152, 8.253, 19.83], [4.628, 10.117, 22.719], [9.878, 4.902, 24.683], [3.027, 8.415, 18.201], [2.873, 2.456, 24.732], [6.349, 6.059, 21.091], [8.591, 3.954, 18.563], [4.619, 4.866, 22.726], [4.622, 3.609, 24.307], [0.778, 0.575, 19.133], [6.374, 4.903, 24.677], [1.116, 5.85, 16.796], [1.176, 9.792, 16.144], [4.818, 5.946, 16.677], [1.356, 3.049, 19.349], [8.122, 7.393, 22.914], [9.875, 1.025, 23.199], [6.373, 2.462, 24.728], [1.123, 8.86, 24.303], [6.373, 1.027, 23.2], [2.876, 7.71, 24.735], [9.872, 10.154, 24.674], [8.124, 2.144, 22.912], [1.615, 8.709, 19.967], [5.947, 3.529, 17.282], [1.126, 3.608, 24.305], [1.123, 4.864, 22.724], [2.714, 8.832, 15.496], [7.252, 8.216, 13.507], [7.312, 6.664, 13.748], [5.055, 8.282, 17.323], [0.881, 9.11, 11.964], [4.593, 0.476, 19.149], [0.171, 2.51, 15.707], [5.723, 2.336, 14.826], [4.814, 2.942, 16.197], [6.207, 0.432, 17.012], [9.85, 1.98, 17.089], [6.291, 7.33, 19.146], [9.76, 3.578, 20.775], [0.959, 10.142, 20.585], [9.882, 2.608, 14.101], [7.618, 8.872, 17.893], [0.814, 8.214, 17.511], [8.476, 4.263, 15.883], [0.974, 3.941, 16.213], [6.461, 9.336, 16.765], [9.937, 0.862, 21.112], [6.164, 2.019, 18.99], [8.279, 5.131, 17.19], [2.962, 6.562, 17.362], [7.557, 2.111, 12.94], [1.338, 1.306, 15.587]]}, "run_times": ["melt and quench of 2 cells with the learned potential PET-MAD, 64 runs (170 atoms): 2,615 to 6,395 s each on 4 vCPUs (AMD EPYC, Intel Xeon).", "r²SCAN relaxation, 128 runs (170 atoms): 99 to 728 s each on 16 vCPUs (AMD EPYC, Intel Xeon).", "HSE06 single point, 4 runs (170 atoms): 606 to 1,028 s each on 16 vCPUs (AMD EPYC, Intel Xeon)."]}